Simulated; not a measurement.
{"formula": "LuAu2", "space_group": "I4/mmm", "property": "relaxed structure and ground state", "method": {"name": "PBE", "program": "dft", "in_general": "The crystal is relaxed with density functional theory in a plane-wave PAW code, using PBE, a GGA functional, with spin. DFT starts from a learned potential's guess (PET-MAD or PET-OMat) where that lies near the starting structure, and from the starting structure too where the guess goes far. A few collinear magnetic orders are tried wherever a moment survives, and the relaxation keeps the starting symmetry unless such an order lowers it. All this is at 0 K, for perfectly ordered crystals, without zero-point energy, spin–orbit coupling, a Hubbard U or long-range dispersion forces."}, "structure": {"cell": {"a": 3.684, "c": 8.982}, "sites": [["Lu", "2a", 0, 0, 0], ["Au", "4e", 0, 0, 0.3356]], "relaxed_in": "PBE", "starting_structure": "a calculated one from the Materials Project", "before_relaxation": {"space_group": "I4/mmm", "cell": {"a": 3.645, "c": 8.897}, "sites": [["Lu", "2a", 0, 0, 0], ["Au", "4e", 0, 0, 0.3361]]}}, "values": {"volume_Å3_per_atom": 20.32, "density_g_per_cm3": 15.5, "formation_energy_eV_per_atom": -0.859, "band_gap_eV": 0.0, "magnetic_order": "none"}, "notes_on_the_results": {"notes": ["Relaxed LuAu₂: space group I4/mmm, 3 atoms in the primitive cell, 20.32 Å³ per atom, 15.50 g/cm³", "Neighbours: Lu has 10 Au (8 at 2.99 and 2 at 3.01 Å). Au has 5 Au (1 at 2.95 and 4 at 3.03 Å) and 5 Lu (4 at 2.99 and 1 at 3.01 Å). The shortest Lu–Lu distance is 3.68 Å.", "Formation energy: −0.859 eV per atom, from hcp Lu (space group P6_3/mmc) and fcc Au (space group Fm-3m).", "Magnetism: no moments. No lower state came from starting with parallel spins.", "Band gap (PBE): none, so it is a metal. The density of states at the Fermi level, averaged over about 0.1 eV, is 0.33 per eV per atom."]}, "run_times": {"this_calculation": ["PBE single point, 4 runs (3 atoms): from 4 s (147 k-points, spin-polarised) to 7 s (512 k-points, spin-polarised, light settings) on 4 vCPUs, summing to 21 s.", "PBE relaxation, 2 runs (3 atoms, 5 steps): 7 s (600 k-points) and 27 s (3,888 k-points) on 4 vCPUs (Intel Xeon).", "PBE single point with band energies (3 atoms, 864 k-points, bands at 336 k-points): 10 s on 4 vCPUs (Intel Xeon).", "Together these used 4.3 vCPU-minutes."]}}